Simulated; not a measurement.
{"what": "the Si 2p and Ge 2p XPS lines at a defect", "defect": "a vacancy of Si", "place": "0.7 Å into the Si from interface 1, the (001) interface of Si₀.₇₅Ge₀.₂₅ under Si", "stack": "Si₀.₇₅Ge₀.₂₅ on Si(001)", "series": ["XPS lines: the Si vacancy in a stack of Si₀.₇₅Ge₀.₂₅ on Si(001), by its depth at interface 1, the (001) interface of Si₀.₇₅Ge₀.₂₅ under Si"], "model": "The clean cell has 240 atoms and is 12.2 × 12.2 Å in the plane. It repeats 17 Å of Si₀.₇₅Ge₀.₂₅ and 16 Å of Si, with no vacuum. The cell is a coherent (001) superlattice of 17 Å of Si₀.₇₅Ge₀.₂₅ and 16 Å of Si, with Si's r²SCAN lattice constant in the plane (a = 5.444 Å). The Si₀.₇₅Ge₀.₂₅ is compressed by 0.9%. The alloy is quasi-random, with nearly its mean composition in each plane, and its band edges are those of a small cell that was chosen to match larger random ones'. It was built from the ideal lattices, and r²SCAN relaxed its atoms and, with the alloy ordered, its period.", "method": "XPS binding energies by ΔSCF in VASP 6.6.1, with plane waves to 420 eV and PAW potentials, in the screened hybrid HSE06, the meta-GGA r²SCAN and the GGA PBEsol, each self-consistent. A binding energy is the total energy with one core electron taken from one atom, less the ground state's, with the atoms held. The valence electrons relax about the hole. The hole is spherical and has no spin, and the other core electrons are frozen, so there are no multiplets, spin–orbit splittings, satellites or widths. The structures were relaxed beforehand in our DFT code's HSE06. The runs have the one k-point (¼, ¼, ¼). The electron leaves the cell, and the hole's periodic images are removed by this study's own solution of Komsa and Pasquarello's model, with the layers' calculated optical permittivities. That leaves a lone hole at its nearest interface, with the thick layer on each side going on for ever, and with any layer of under 8.5 Å between them as it is. No layer has free carriers. The defect has the lowest form that a search found near its site, from starts that were built by rule or proposed by learned potentials. It's named as it was built, and its bonds show what it became. Only a few of the added and near atoms have a hole. Most near ones were picked for a bond to an added atom or for the largest change of their potential in our DFT code, so they aren't typical. Each charge has the spin that a search for lower electronic states found in our DFT code, and keeps it with the hole. Of the charges that stayed at the defect, those given are up to three that HSE06 has lowest as the Fermi level crosses the gap of Si₀.₇₅Ge₀.₂₅, with the one at its top, and the neutral one of a bare O vacancy. None under −4 was tried, and those over +4 only for some impurities and added protons. The defect's own images are removed by that model too, with static permittivities, and its cell is lined up with the clean stack at the far atoms. The PAW files are Ge_d_GW and Si_GW. VASP's warning from BRMIX comes once, as a charged cell's run starts from neutral atoms' densities, and is harmless there. Where mixing didn't settle, a run went on by direct minimisation, and any error from FEXCP is that first try's.", "known_errors": "Against measurements, this study's HSE06 values (r²SCAN's at metals) were off on average by 0.32 eV (28.4%) in 55 shifts of atoms at interfaces or defects (with the right sign in 50 of the 51 of 0.3 eV or more), 0.33 eV (12.1%) in 16 shifts between layers (with the right sign in 16 of the 16 of 0.3 eV or more) and 0.42 eV (42% of a typical shift of 1 eV) in 38 lines counted from another element's or from a metal's Fermi level. Our marks are 25% with nine right signs in ten for each of the first two groups, and 0.5 eV for the third. By those, the first misses. Without GeO₂'s values, whose miss led us to change Ge's PAW file, the first group was 0.29 eV (26.6%) off, and the first misses. 49 more measured values have no calculated one. A measured peak's assignment to a bonding is itself often inferred, and some were measured on another shell, as Ga's and Ge's 3d. Of the shifts in the first two groups, Si's 36 were 0.20 eV (10.8%) off; Ge's 5 were 0.70 eV (39%) off, too small. As a test of the frozen core, HSE06's shifts between gas molecules were set against all-electron ΔSCF in PySCF: Si 2p was, on average over 5 shifts, 0.26 eV (12%) too large; Ge 2p was, on average over 4 shifts, 0.04 eV (1%) too large. In r²SCAN, a cell of twice the area moved six shifts in three clean stacks by up to 0.04 eV (4% of a shift of 1 eV), and a 4 × 4 mesh of k-points by up to 0.01. A shift between two layers includes this model's interface dipole. Its error can only be judged from the band offsets, which have the functional's own error too. In our DFT code's HSE06 its barrier for holes from Si₀.₇₅Ge₀.₂₅ into Si, as a mean over its interfaces, is 0.04 eV (21%) over the median of 4 laboratories' measurements. Over this study's defects the size checks average 0.02, 0.03 and 0.07 eV at charges 0, ±1 and ±2 (about 9, 3 and 6% of the initial-state changes), though far-reaching forms have none. At ±3 and ±4, where few have one, the correction for the defect's images averages 0.4 eV (25%). No higher charge has one, so those are the least sure. ", "notes": ["An unpaired electron splits the lines of the atoms that it lies on, and the values are of the mean."], "conventions": "A shift is positive where the binding energy is higher, and counts from a layer's mean line in the clean stack: Si 2p and Ge 2p from that of the Si₀.₇₅Ge₀.₂₅. A mean line is that of the layer's regular inner atoms, with their mean initial state and the mean screening of up to three of them. A shift's initial-state part is that of the core's Kohn–Sham level in the ground state, and its final-state part is the rest, which comes from how the hole is screened. Each binding energy is calculated as a difference from the same line in a gas, and put on an absolute scale by the measured Si 2p at 107.3 eV in SiH₄ (as given in Ozaki, arXiv:1607.05544, 2016). A shift uses no measured value. The valence edge of Si₀.₇₅Ge₀.₂₅ is its bulk's, at the layer's middle in the clean stack, in each functional's own bands, and a crystal's includes spin–orbit coupling. Its distance from this cell's last filled level is our DFT code's, with r²SCAN's for PBEsol. A measurement from the Fermi level is higher by that level's height over the edge. An IAO charge is an atom's charge in our DFT code's intrinsic atomic orbitals, in HSE06, without the hole. Atoms keep their numbers in the clean stack. A depth counts from the plane that divides two layers, which an interface's own atoms can lie on either side of. Interface 1 is the (001) interface of Si₀.₇₅Ge₀.₂₅ under Si. Interface 2 is the (001) interface of Si under Si₀.₇₅Ge₀.₂₅. Added atoms follow the last. A change is an atom's binding energy with the defect, less its own in the clean stack. Places in Å count from the defect's centre, with z across the layers. A size check is what a cell of twice the area, relaxed again, would add to a line's initial-state part, going by the potential at that atom in our DFT code's HSE06. The values don't include it.", "mean_lines_of_the_clean_stack": [{"line": "Si 2p", "layer": "Si₀.₇₅Ge₀.₂₅", "inner_atoms": 60, "of_which_a_hole_counts_in_the_mean": 1, "shift_eV": "the zero", "Si 2p binding energy from the valence edge of Si₀.₇₅Ge₀.₂₅, eV": {"HSE06": 99.37, "r²SCAN": 99.5, "PBEsol": 99.82}, "standard_deviation_of_their_initial_state_shifts_in_PBEsol_eV": 0.05, "slope_of_the_layer's_initial_state_shifts_along_z_in_PBEsol_eV_per_nm": 0.0, "part of the line that is screening by the other layers, in the continuum model, eV": 0.0}, {"line": "Ge 2p", "layer": "Si₀.₇₅Ge₀.₂₅", "inner_atoms": 20, "of_which_a_hole_counts_in_the_mean": 1, "shift_eV": "the zero", "Ge 2p binding energy from the valence edge of Si₀.₇₅Ge₀.₂₅, less that of gaseous GeH₄ from the vacuum, eV": {"HSE06": -7.97, "r²SCAN": -7.83, "PBEsol": -7.58}, "standard_deviation_of_their_initial_state_shifts_in_PBEsol_eV": 0.01, "slope_of_the_layer's_initial_state_shifts_along_z_in_PBEsol_eV_per_nm": 0.0, "part of the line that is screening by the other layers, in the continuum model, eV": 0.0}, {"line": "Si 2p", "layer": "Si", "inner_atoms": 80, "of_which_a_hole_counts_in_the_mean": 1, "shift_eV": {"HSE06": 0.0, "r²SCAN": 0.0, "PBEsol": 0.0}, "Si 2p binding energy from the valence edge of Si₀.₇₅Ge₀.₂₅, eV": {"HSE06": 99.37, "r²SCAN": 99.5, "PBEsol": 99.81}, "standard_deviation_of_their_initial_state_shifts_in_PBEsol_eV": 0.0, "slope_of_the_layer's_initial_state_shifts_along_z_in_PBEsol_eV_per_nm": 0.0, "part of the line that is screening by the other layers, in the continuum model, eV": 0.0}], "the_same_atoms_in_the_clean_stack": [{"atom": "Si140", "place": "2.0 Å into the Si from interface 1", "bonds_angstrom": {"Si130": 2.354, "Si150": 2.355, "Si145": 2.359, "Si125": 2.362}, "iao_charge": 0.0, "Si 2p shift, eV": {"HSE06": 0.01, "r²SCAN": 0.0, "PBEsol": 0.0}, "parts_of_PBEsol's_shift_eV": {"initial_state": -0.03, "final_state": 0.03}}, {"atom": "Ge105", "place": "2.1 Å into the Si₀.₇₅Ge₀.₂₅ from interface 1", "bonds_angstrom": {"Si95": 2.387, "Si115": 2.389, "Si100": 2.391, "Ge120": 2.437}, "iao_charge": -0.07, "Ge 2p shift, eV": {"HSE06": 0.0, "r²SCAN": 0.0, "PBEsol": 0.0}, "parts_of_PBEsol's_shift_eV": {"initial_state": 0.0, "final_state": 0.0}}], "with_the_defect": [{"charge": "0", "net_spin_moment_mu_B": 0, "Fermi levels at which our DFT code's HSE06 has it lowest of the charges that stayed at the defect, in eV over the valence edge of Si₀.₇₅Ge₀.₂₅ where that layer comes nearest, in a gap of 0.91 eV": [0.0, 0.46], "place": "0.7 Å into the Si from interface 1", "atoms_with_a_hole": [{"atom": "Si140", "which": "2.1 Å from the defect's centre", "place": "1.7 Å into the Si from interface 1", "bonds_angstrom": {"Si150": 2.352, "Si130": 2.352, "Si145": 2.489}, "bond_angles_degrees": [100, 101, 107], "iao_charge": -0.03, "Si 2p shift, eV": {"HSE06": -0.07, "r²SCAN": -0.19, "PBEsol": -0.18}, "parts_of_PBEsol's_shift_eV": {"initial_state": 0.27, "final_state": -0.45}, "change_eV": {"HSE06": -0.08, "r²SCAN": -0.19, "PBEsol": -0.18}, "parts_of_PBEsol's_change_eV": {"initial_state": 0.29, "final_state": -0.47}, "size_check_eV": 0.06}, {"atom": "Ge105", "which": "3.6 Å from the defect's centre", "place": "1.9 Å into the Si₀.₇₅Ge₀.₂₅ from interface 1", "bonds_angstrom": {"Si100": 2.401, "Ge120": 2.453, "Si95": 2.468, "Si115": 2.546}, "iao_charge": -0.06, "Ge 2p shift, eV": {"HSE06": 0.05, "r²SCAN": -0.01, "PBEsol": -0.03}, "parts_of_PBEsol's_shift_eV": {"initial_state": 0.05, "final_state": -0.08}, "change_eV": {"HSE06": 0.05, "r²SCAN": -0.01, "PBEsol": -0.03}, "parts_of_PBEsol's_change_eV": {"initial_state": 0.06, "final_state": -0.09}, "size_check_eV": 0.01}], "near_atoms_angstrom": {"Si115": [-1.72, -0.25, -1.01], "Si116": [1.72, 0.28, -1.06], "Si131": [-0.8, 1.57, 1.04], "Si140": [0.79, -1.61, 1.06], "Ge105": [-1.16, -2.21, -2.54], "Si141": [1.09, 2.28, 2.51], "Si101": [1.16, 2.2, -2.55], "Si145": [-1.09, -2.31, 2.52], "Si126": [3.63, 1.14, 0.02], "Si128": [-3.64, -1.17, 0.03], "Si148": [-2.46, 1.2, 2.68], "Si110": [2.43, -1.29, -2.67], "Si150": [2.46, -1.23, 2.68], "Si108": [-2.44, 1.23, -2.69], "Si129": [-1.29, 3.63, 0.02], "Si130": [1.32, -3.65, 0.02], "Si156": [1.81, 0.59, 4.01]}, "PBEsol's initial-state changes of the near atoms' lines, with no hole, eV": {"Si115 2p": 0.42, "Si116 2p": 0.39, "Si131 2p": 0.35, "Si140 2p": 0.29, "Ge105 2p": 0.06, "Si141 2p": 0.22, "Si101 2p": 0.21, "Si145 2p": 0.19, "Si126 2p": -0.1, "Si128 2p": -0.09, "Si148 2p": -0.12, "Si110 2p": -0.1, "Si150 2p": -0.12, "Si108 2p": -0.09, "Si129 2p": -0.11, "Si130 2p": -0.11, "Si156 2p": -0.04}}, {"charge": "−1", "net_spin_moment_mu_B": 1, "hirshfeld_spins_in_dft's_HSE06": {"Si116": 0.26, "Si140": 0.19}, "Fermi levels at which our DFT code's HSE06 has it lowest of the charges that stayed at the defect, in eV over the valence edge of Si₀.₇₅Ge₀.₂₅ where that layer comes nearest, in a gap of 0.91 eV": [0.47, 0.53], "place": "0.7 Å into the Si from interface 1", "atoms_with_a_hole": [{"atom": "Si140", "which": "2.1 Å from the defect's centre", "place": "1.9 Å into the Si from interface 1", "bonds_angstrom": {"Si130": 2.347, "Si150": 2.35, "Si145": 2.398}, "bond_angles_degrees": [103, 103, 103], "iao_charge": -0.18, "Si 2p shift, eV": {"HSE06": -1.04, "r²SCAN": -1.03, "PBEsol": -0.87}, "parts_of_PBEsol's_shift_eV": {"initial_state": -0.51, "final_state": -0.36}, "change_eV": {"HSE06": -1.05, "r²SCAN": -1.04, "PBEsol": -0.87}, "parts_of_PBEsol's_change_eV": {"initial_state": -0.49, "final_state": -0.38}, "size_check_eV": 0.05}, {"atom": "Ge105", "which": "3.5 Å from the defect's centre", "place": "1.8 Å into the Si₀.₇₅Ge₀.₂₅ from interface 1", "bonds_angstrom": {"Si100": 2.408, "Ge120": 2.454, "Si95": 2.479, "Si115": 2.56}, "iao_charge": -0.06, "Ge 2p shift, eV": {"HSE06": -0.2, "r²SCAN": -0.24, "PBEsol": -0.22}, "parts_of_PBEsol's_shift_eV": {"initial_state": -0.14, "final_state": -0.08}, "change_eV": {"HSE06": -0.2, "r²SCAN": -0.24, "PBEsol": -0.22}, "parts_of_PBEsol's_change_eV": {"initial_state": -0.14, "final_state": -0.08}, "size_check_eV": 0.02}], "near_atoms_angstrom": {"Si115": [-1.62, -0.21, -0.93], "Si131": [-0.81, 1.52, 1.0], "Si140": [0.62, -1.67, 1.18], "Si116": [1.7, 0.47, -1.24], "Ge105": [-1.13, -2.17, -2.51], "Si141": [1.08, 2.23, 2.49], "Si101": [1.23, 2.32, -2.67], "Si145": [-1.13, -2.43, 2.63], "Si128": [-3.59, -1.17, 0.04], "Si108": [-2.39, 1.23, -2.66], "Si126": [3.61, 1.15, -0.04], "Si150": [2.39, -1.28, 2.67], "Si148": [-2.47, 1.17, 2.67], "Si110": [2.44, -1.22, -2.68], "Si129": [-1.27, 3.62, 0.01], "Si130": [1.3, -3.63, 0.08], "Si156": [1.79, 0.56, 4.01]}, "PBEsol's initial-state changes of the near atoms' lines, with no hole, eV": {"Si115 2p": 0.35, "Si131 2p": 0.21, "Si140 2p": -0.49, "Si116 2p": -0.37, "Ge105 2p": -0.14, "Si141 2p": 0.07, "Si101 2p": -0.24, "Si145 2p": -0.26, "Si128 2p": -0.24, "Si108 2p": -0.25, "Si126 2p": -0.32, "Si150 2p": -0.35, "Si148 2p": -0.28, "Si110 2p": -0.33, "Si129 2p": -0.28, "Si130 2p": -0.34, "Si156 2p": -0.24}}, {"charge": "−2", "net_spin_moment_mu_B": 0, "Fermi levels at which our DFT code's HSE06 has it lowest of the charges that stayed at the defect, in eV over the valence edge of Si₀.₇₅Ge₀.₂₅ where that layer comes nearest, in a gap of 0.91 eV": [0.53, 0.91], "place": "0.7 Å into the Si from interface 1", "new_bonds_angstrom": {"Si115–Si116": 2.63, "Si115–Si131": 2.57}, "broken_bonds_angstrom": {"Si108–Si115": 2.65, "Si115–Si128": 2.69}, "atoms_with_a_hole": [{"atom": "Si140", "which": "2.1 Å from the defect's centre", "place": "1.8 Å into the Si from interface 1", "bonds_angstrom": {"Si130": 2.361, "Si145": 2.363, "Si150": 2.42}, "bond_angles_degrees": [99, 102, 108], "iao_charge": -0.1, "Si 2p shift, eV": {"HSE06": -0.87, "r²SCAN": -0.86, "PBEsol": -0.74}, "parts_of_PBEsol's_shift_eV": {"initial_state": -0.57, "final_state": -0.17}, "change_eV": {"HSE06": -0.88, "r²SCAN": -0.86, "PBEsol": -0.74}, "parts_of_PBEsol's_change_eV": {"initial_state": -0.55, "final_state": -0.19}, "size_check_eV": 0.03}, {"atom": "Ge105", "which": "3.5 Å from the defect's centre", "place": "1.8 Å into the Si₀.₇₅Ge₀.₂₅ from interface 1", "bonds_angstrom": {"Si100": 2.411, "Ge120": 2.453, "Si95": 2.47, "Si115": 2.708}, "iao_charge": -0.17, "Ge 2p shift, eV": {"HSE06": -0.95, "r²SCAN": -0.93, "PBEsol": -0.81}, "parts_of_PBEsol's_shift_eV": {"initial_state": -0.71, "final_state": -0.1}, "change_eV": {"HSE06": -0.94, "r²SCAN": -0.92, "PBEsol": -0.81}, "parts_of_PBEsol's_change_eV": {"initial_state": -0.7, "final_state": -0.11}, "size_check_eV": -0.06}], "near_atoms_angstrom": {"Si115": [-0.89, -0.23, -0.62], "Si140": [0.39, -1.74, 1.13], "Si116": [1.52, 0.48, -1.39], "Si131": [-0.77, 1.63, 1.15], "Ge105": [-1.11, -2.16, -2.51], "Si108": [-2.19, 1.11, -2.5], "Si128": [-3.34, -1.11, 0.03], "Si141": [1.08, 2.32, 2.57], "Si126": [3.46, 1.13, -0.08], "Si150": [2.27, -1.24, 2.58], "Si101": [1.24, 2.37, -2.77], "Si110": [2.43, -1.23, -2.72], "Si129": [-1.28, 3.64, 0.04], "Si145": [-1.22, -2.47, 2.7], "Si130": [1.26, -3.65, 0.04], "Si148": [-2.49, 1.21, 2.7], "Si156": [1.76, 0.57, 4.0]}, "PBEsol's initial-state changes of the near atoms' lines, with no hole, eV": {"Si115 2p": 0.43, "Si140 2p": -0.55, "Si116 2p": -0.53, "Si131 2p": -0.47, "Ge105 2p": -0.7, "Si108 2p": -0.51, "Si128 2p": -0.51, "Si141 2p": -0.24, "Si126 2p": -0.27, "Si150 2p": -0.28, "Si101 2p": -0.56, "Si110 2p": -0.53, "Si129 2p": -0.5, "Si145 2p": -0.54, "Si130 2p": -0.48, "Si148 2p": -0.52, "Si156 2p": -0.36}}], "agreement_of_the_functionals_on_the_changes": {"margin": 0.1, "all methods": {"on_each_atom's_sign": {"agree": 4, "disagree": 0, "too_close_to_tell": 2}, "on_each_pair's_order": {"agree": 12, "disagree": 0, "too_close_to_tell": 3}}, "r²SCAN against HSE06": {"on_each_atom's_sign": {"agree": 4, "disagree": 0, "too_close_to_tell": 2}, "on_each_pair's_order": {"agree": 13, "disagree": 0, "too_close_to_tell": 2}, "mean_difference": -0.0267, "mean_absolute_difference_as_percent_of_the_mean_size": 8.1, "mean_absolute_difference_in_changes_between_atoms_as_percent_of_their_mean_size": 10.7}, "PBEsol against HSE06": {"on_each_atom's_sign": {"agree": 4, "disagree": 0, "too_close_to_tell": 2}, "on_each_pair's_order": {"agree": 12, "disagree": 0, "too_close_to_tell": 3}, "mean_difference": 0.0417, "mean_absolute_difference_as_percent_of_the_mean_size": 20.3, "mean_absolute_difference_in_changes_between_atoms_as_percent_of_their_mean_size": 25.2}}, "median minutes for one hole on 32 CPUs, with each functional starting from the last one's orbitals": {"PBEsol": 4.8, "r²SCAN": 7.3, "HSE06": 29.2}, "run_times": ["single points of the ground state in VASP, in PBEsol, then r²SCAN, then HSE06, 4 runs (239 to 240 atoms): 2,195 to 5,486 s each on 32 vCPUs (AMD EPYC, Intel Xeon).", "single points with a core hole in VASP, in PBEsol, then r²SCAN, then HSE06, 11 runs (239 to 240 atoms): 1,501 to 4,996 s each on 32 vCPUs (AMD EPYC, Intel Xeon).", "single points with a core hole in VASP, in PBEsol, then r²SCAN, 2 runs (239 atoms): 938 to 987 s each on 32 vCPUs (AMD EPYC, Intel Xeon)."]}